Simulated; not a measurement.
{"step": "CH3CH2I* → CH2CH2I* + H*", "covered_by": "(Cp)*, 3 in the cell, or 1.9 a nm²", "abbreviations": {"Cp": "cyclopentadienyl, C5H5"}, "face": "Ir(111)", "about": "Part of a network of reactions for the thermal atomic layer deposition of Ir on itself. The slab was cut from the crystal at rev-vdW-DF2's lattice (a = 3.859 Å), and is 11.1 Å thick, with its lowest 67% of atoms held. In rev-vdW-DF2's tests of this slab with Cl, CO and an adatom, a finer k-mesh than the energies' moved an energy of adsorption by up to 0.02 eV (1.0%), a wider cell (where the site was the same) by 0.05 eV (2.3%), and more held layers by 0.06 eV (2.9%), where the percentages are of those energies' mean size.", "method": "Plane-wave PAW DFT in our DFT code. rev-vdW-DF2 made the structures and vibrations, from starts that learned potentials proposed, and r²SCAN+rVV10, optB88-vdW and RPBE are single points on those structures. optB88-vdW is close kin to rev-vdW-DF2, so their agreement shows little. RPBE has no dispersion, so it binds large fragments too weakly, to the slab and to each other. A star marks what is adsorbed. Energies are electronic, with no zero-point energy unless they say so. PET-MAD ran with D3 dispersion. The slab is Ir150, with its lowest 100 atoms held, in a cell of 1.61 nm² by 30 Å, with a dipole correction. Its k-mesh is 2×2 shifted for structures and 3×3 shifted for energies, which are extrapolated from a Gaussian smearing of 0.2 eV. Each energy had a search for lower electronic states. rev-vdW-DF2's also tested for a magnet, and the other methods have spin only where it found one. In a bond or a structure the slab's atoms are marked (s) and the layer's (l), and z is from the slab's highest atom under the layer alone. Atoms count as bonded within 1.22 times the sum of their covalent radii plus 0.1 Å, and hollows of different stacking aren't told apart. Wavenumbers are with the slab held still, so by the reduced mass the stretch of a bond to one of its atoms is too low, by up to about half where that atom is much the lighter. The layer is held still too, so the stretch of a heavy atom's bond to one of its light atoms can be several times too low. The layer's copies are spectators, and whatever the equation names is added to them. Every structure has that same count, which stay whole on the slab but are arranged anew, and its energy is taken against the layer alone, as its own search arranged it, which needn't be the lowest way. What is added can squeeze the spectators into the rest of a small cell, which can cost more than on a wide face at this coverage. Only a metal atom that is added, bare or in a complex, may bond to spectators, and not if one of its ligands is their like. Any other bond to one counts as another species, and so as another step. Whether such a layer would form, or last at a process's temperature, isn't tested here. Each reactant and product is at its lowest found, in a cell of its own with the whole layer.", "the_layer_alone_in_rev-vdW-DF2": {"copies_by_their_bonds": {"C to 1 Ir (×5)": 3}}, "search": "The learned potential PET-MAD began 18 scans and 40 guesses with the bonds half made, tried tops in 64 further arrangements of the spectators, and refined the lowest. DFT tried 3 of its lowest paths, and a lower one may exist. Moves between sites, of the spectators too, are taken to be faster than the step.", "known_errors": ["Against 15 barriers of small molecules on Ru, Rh, Ir and NiAl, derived from measurements (three are those of functionals that match molecular beams, one of them RPBE), the mean absolute error was 0.41 eV (46% of the mean size) in rev-vdW-DF2, 0.50 (55%) in r²SCAN+rVV10, 0.35 (39%) in optB88-vdW and 0.16 (18%) in RPBE. On average rev-vdW-DF2 put the 7 from the gas 0.56 eV (77%) too low, the 5 splittings on the surface 0.29 eV (31%) too low and the 3 recombinations 0.28 eV (22%) too high. In rev-vdW-DF2, 29 differences between them of over 0.2 eV (0.87 on average) were 58% off, and 86% had the right sign. So rev-vdW-DF2 missed our pass mark (0.2 eV and 25%, with differences under 50% off and 85% right in sign). RPBE met it. Trends between faces are barely tested. No measured case had a halogen, a precursor or a large ligand, or was on Mo or a silicide.", "That check is of clean faces. Among spectators only two values were checked, water's binding among O on Ru and CO's barrier to burning among O on Rh (with 0.44 of a layer, against the measured 0.5), and the mean absolute error was 0.18 eV (20% of the mean size) in rev-vdW-DF2, 0.33 (37%) in r²SCAN+rVV10, 0.18 (21%) in optB88-vdW and 0.27 (30%) in RPBE. These are too few for a pass.", "A lower arrangement may exist. A fragment that is no step's reactant has seldom had such a start.", "Of 161 random states and tops on covered faces, a search twice as long from another seed found one lower by over 0.1 eV for 29 (18%), by 1.12 eV at most, and only a higher one for 25. It found one for 1 of the 2 that had none.", "In 14 random cases with no spin in the narrower cells, VASP's r²SCAN+rVV10 gave the saddles' heights over their two ends within 0.008 eV of this program's on average (1.0% of their mean size), and 0.04 eV at worst."], "outcome": "The top is a saddle that was converged on DFT's forces, with a negative curvature along its mode. DFT relaxations from its two sides gave the structures before and after it. Those could stop at 0.05 eV/Å, so either may be a shelf and no true minimum.", "top_above_the_reactants_eV": {"covered": {"rev-vdW-DF2": 0.27, "r²SCAN+rVV10": 0.26, "optB88-vdW": 0.34, "RPBE": 0.45, "range": "0.19 eV, 58% of their mean size (0.08 eV without RPBE)"}, "clean": {"rev-vdW-DF2": 0.22, "r²SCAN+rVV10": 0.23, "optB88-vdW": 0.24, "RPBE": 0.29}}, "top_above_the_free_molecule_eV": {"covered": {"rev-vdW-DF2": -0.66, "r²SCAN+rVV10": -0.86, "optB88-vdW": -0.65, "RPBE": 0.61, "range": "1.47 eV, 212% of their mean size (0.21 eV without RPBE)", "signs": "differ, but only by RPBE's"}, "clean": {"rev-vdW-DF2": -0.96, "r²SCAN+rVV10": -1.19, "optB88-vdW": -0.9, "RPBE": 0.14}}, "top_above_the_products_eV": {"covered": {"rev-vdW-DF2": 0.44, "r²SCAN+rVV10": 0.58, "optB88-vdW": 0.44, "RPBE": 0.14, "range": "0.44 eV, 110% of their mean size (0.14 eV without RPBE)"}, "clean": {"rev-vdW-DF2": 0.36, "r²SCAN+rVV10": 0.48, "optB88-vdW": 0.38, "RPBE": 0.18}}, "reaction_energy_eV": {"covered": {"rev-vdW-DF2": -0.16, "r²SCAN+rVV10": -0.32, "optB88-vdW": -0.1, "RPBE": 0.31, "range": "0.63 eV, 283% of their mean size (0.22 eV without RPBE)", "signs": "differ, but only by RPBE's"}, "clean": {"rev-vdW-DF2": -0.15, "r²SCAN+rVV10": -0.26, "optB88-vdW": -0.14, "RPBE": 0.1}}, "rise_of_the_top_from_the_clean_face_eV": {"rev-vdW-DF2": 0.29, "r²SCAN+rVV10": 0.33, "optB88-vdW": 0.25, "RPBE": 0.48, "range": "0.23 eV, 68% of their mean size (0.08 eV without RPBE)", "signs": "agree"}, "rates": {"about": "By transition-state theory, at kT/h over the highest in free energy of the top and the two sides, with no tunnelling, diffusion or count of equivalent paths. Where two fragments meet, a constant is per site, and is to be multiplied by both coverages. The adsorbate's atoms vibrate harmonically on a rigid slab, with imaginary modes and those under 50 cm⁻¹ raised to that, which understates the entropy of what is loosely bound. They leave out the layer's own vibrations and the entropy of its arrangements.", "°C": [200, 300, 400], "forward": {"rev-vdW-DF2_zero_point_change_to_the_top_eV": -0.13, "rev-vdW-DF2_prefactor_over_the_top_at_300_°C_per_s": "4.1e+12", "log10_rate_constant_per_s": {"rev-vdW-DF2": [11.0, 11.3, 11.6], "r²SCAN+rVV10": [11.1, 11.4, 11.7], "optB88-vdW": [10.3, 10.7, 11.1], "RPBE": [9.2, 9.8, 10.3], "range": [1.9, 1.6, 1.4], "range_without_RPBE": [0.8, 0.7, 0.6]}}, "backward": {"rev-vdW-DF2_zero_point_change_to_the_top_eV": -0.02, "rev-vdW-DF2_prefactor_over_the_top_at_300_°C_per_s": "5.4e+13", "log10_rate_constant_per_s": {"rev-vdW-DF2": [9.2, 10.1, 10.7], "r²SCAN+rVV10": [7.7, 8.8, 9.6], "optB88-vdW": [9.2, 10.0, 10.6], "RPBE": [12.4, 12.7, 12.9], "range": [4.7, 3.9, 3.3], "range_without_RPBE": [1.5, 1.3, 1.1]}}, "from_the_gas": {"about": "Of an ideal gas that is trapped at every collision, and then either leaves or takes this step, on 15 sites a nm². It assumes a free way to where the path begins, which may be a ready hole in the layer, so the real chance may be orders of magnitude lower.", "collisions_per_site_and_s_at_10_Pa": [6500.0, 5900.0, 5400.0], "log10_chance_per_collision_if_the_way_in_is_free": {"rev-vdW-DF2": [0.0, 0.0, 0.0], "r²SCAN+rVV10": [0.0, 0.0, 0.0], "optB88-vdW": [0.0, 0.0, 0.0], "RPBE": [-9.6, -8.4, -7.6], "range": [9.6, 8.4, 7.6], "range_without_RPBE": [0.0, 0.0, 0.0]}}}, "in_rev-vdW-DF2": {"apart": {"CH3CH2I*": "I to 1 Ir", "CH2CH2I*": "C to 1 Ir; I to 1 Ir", "H*": "H to 1 Ir"}, "along_the_path": {"before": {"eV_against_the_top_on_the_structures_mesh": -0.02, "parting_C1–H3_Å": 1.14, "bonded": "I to 3 Ir"}, "top": {"eV_against_the_top_on_the_structures_mesh": 0.0, "parting_C1–H3_Å": 1.21, "bonded": "H to 1 Ir; I to 3 Ir"}, "after": {"eV_against_the_top_on_the_structures_mesh": -0.64, "parting_C1–H3_Å": 2.68, "bonded": "H to 1 Ir; I to 3 Ir"}}, "at_the_top": {"bonds_to_the_slab_Å": {"H3–Ir(s)": [1.96], "I8–Ir(s)": [2.76, 2.76, 2.84]}, "own_bonds_Å": {"C1–H2": 1.1, "C1–H3": 1.21, "C1–H4": 1.1, "C1–C5": 1.44, "C5–H6": 1.09, "C5–H7": 1.09}, "bader_charge_e": 0.08, "bader_charges_e": {"C1": -0.01, "H2": 0.02, "H3": 0.03, "H4": 0.02, "C5": -0.11, "H6": 0.03, "H7": 0.02, "I8": 0.07}, "work_function_eV": {"the_layer_alone": 4.04, "with_it": 3.83}, "wavenumbers_cm-1": "107i 42 57 59 87 107 197 288 293 622 735 835 943 1034 1133 1165 1279 1395 1439 1792 2976 3043 3045 3132", "to_the_nearest_spectators_Å": ["H2–H(l) 2.31", "H4–H(l) 2.34", "I8–H(l) 3.37"], "structure_Å": "C1 0.00 0.00 2.97; H2 0.92 -0.59 3.07; H3 0.00 0.22 1.79; H4 -0.89 -0.64 3.06; C5 -0.03 1.21 3.75; H6 0.88 1.56 4.25; H7 -0.97 1.53 4.21; I8 -0.02 3.30 2.11; Ir(s) -0.01 0.20 -0.17; Ir(s) -1.39 2.58 -0.17; Ir(s) 1.39 2.59 -0.15; Ir(s) -0.01 4.99 -0.18; H(l) 2.97 -1.49 2.49; H(l) -2.98 -1.53 2.49; H(l) -3.34 3.79 2.41"}}, "notes": ["Some of the clean face's values are from a cell of another width.", "Past the top further bonds part, to give C2H4* + H* + I*, so the path doesn't end at the equation's products.", "In RPBE the reactant lies above the free molecule at this structure, so barriers and rates from that state mean little there."], "doubts": ["The barrier to getting through the layer from the gas has no estimate here, and may be what limits this step."], "run_times": ["a search for a fragment's layers with the learned potential PET-MAD (230 atoms): 4,885 s on 16 vCPUs (AMD EPYC).", "anneals by molecular dynamics, and relaxations with a learned potential, and not DFT (180 atoms): 146 s on one shared H100.", "relaxations with a learned potential, and not DFT (180 atoms): 1 s on one shared H100.", "rev-vdW-DF2 relaxation of a slab in our DFT code, 4 runs (180 atoms): 257 to 403 s each on 16 vCPUs (AMD EPYC, Intel Xeon).", "a run of our DFT code that needed more memory, 2 runs (180 to 188 atoms): 338 to 357 s each on 16 vCPUs (AMD EPYC, Intel Xeon).", "rev-vdW-DF2 single point on a slab in our DFT code, with a search for lower electronic states, 2 runs (180 to 188 atoms): 707 to 884 s each on 32 vCPUs (AMD EPYC).", "a search for a fragment's poses with the learned potential PET-MAD (158 atoms): 838 s on 16 vCPUs (AMD EPYC).", "a search for a step's saddles with the learned potential PET-MAD, 2 runs (158 to 188 atoms): 1,165 to 4,482 s each on 16 vCPUs (AMD EPYC, Intel Xeon).", "a search for a fragment's poses among spectators with the learned potential PET-MAD (188 atoms): 695 s on 16 vCPUs (AMD EPYC).", "rev-vdW-DF2 search for a saddle and its ends in our DFT code, with the learned potential PET-MAD choosing the steps (188 atoms): 8,635 s on 16 vCPUs (Intel Xeon).", "r²SCAN+rVV10 single point on a slab in our DFT code, with a search for lower electronic states, 2 runs (180 to 188 atoms): 746 to 759 s each on 16 vCPUs (AMD EPYC).", "optB88-vdW single point on a slab in our DFT code, with a search for lower electronic states, 2 runs (180 to 188 atoms): 235 to 331 s each on 16 vCPUs (AMD EPYC).", "RPBE single point on a slab in our DFT code, with a search for lower electronic states, 2 runs (180 to 188 atoms): 235 to 287 s each on 16 vCPUs (AMD EPYC, Intel Xeon).", "rev-vdW-DF2 single point on a slab in our DFT code, with a search for lower electronic states (180 atoms): 118 s on 16 vCPUs (AMD EPYC).", "rev-vdW-DF2 force constants of an adsorbate by finite differences in our DFT code, 2 runs (188 atoms): 1,816 to 2,241 s each on 16 vCPUs (Intel Xeon)."]}